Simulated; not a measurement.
{"formula": "Cs2KMnCl6", "space_group": "I4/mmm", "property": "electric field gradients and quadrupole couplings", "method": {"name": "r²SCAN+U+rVV10 (U = 1.7 eV on Mn)", "program": "dft", "known_error": "In our tests on 74 crystals, none a known magnet or with a U, 83 quadrupole couplings lay typically 10% from the measured ones, but small ones can be far off, and in four salts with nearly degenerate d orbitals Fe's Mössbauer splittings were mostly 1.6 to 3 times too large."}, "notes": ["The gradients are for atoms at rest. Vzz is the tensor's principal value of largest size. A coupling is the size of eQVzz/h, for the isotope's tabulated quadrupole moment Q (Stone, IAEA, INDC(NDS)-0833, 2021). A site's number counts its element's sites in the structure's order.", "The gradients are those of the magnetic state, whose order, uneven filling of the orbitals or slight distortion can give a site a gradient or an asymmetry that the structure's symmetry forbids. Where it makes a site's atoms differ, the largest is given. An NQR line leaves out the hyperfine field of that order, which would split it.", "The remaining notes are on the crystal's structure and ground state.", "In our tests on five chlorides and bromides, the gap in r²SCAN with a U was up to 1.5 eV too narrow.", "r²SCAN+U+rVV10 can choose the wrong magnetic order, or give one to a crystal that really has none."], "caution": "The crystal's structure or ground state is in some doubt; see the notes after the results.", "structure": {"cell": {"a": 7.406, "c": 10.983}, "sites": [["Cs", "4d", 0, 0.5, 0.25], ["K", "2a", 0, 0, 0], ["Mn", "2b", 0, 0, 0.5], ["Cl", "4e", 0, 0, 0.2661], ["Cl", "8h", 0.2795, 0.2795, 0]], "relaxed_in": "r²SCAN+U+rVV10 (U = 1.7 eV on Mn)", "starting_structure": "a calculated one from the Open Quantum Materials Database"}, "values": {"sites": {"Cs": {"Vzz_1e21_V_per_m2": 2.2, "asymmetry": 0.0, "isotope": "133Cs", "quadrupole_coupling_size_MHz": 0.182, "highest_NQR_line_MHz": 0.039}, "K": {"Vzz_1e21_V_per_m2": -1.58, "asymmetry": 0.0, "isotope": "39K", "quadrupole_coupling_size_MHz": 2.31, "highest_NQR_line_MHz": 1.16}, "Mn": {"Vzz_1e21_V_per_m2": -5.09, "asymmetry": 0.0, "isotope": "55Mn", "quadrupole_coupling_size_MHz": 40.6, "highest_NQR_line_MHz": 12.2}, "Cl1": {"Vzz_1e21_V_per_m2": 5.17, "asymmetry": 0.0, "Vzz_axis": "along c (towards a neighbouring Mn)", "isotope": "35Cl", "quadrupole_coupling_size_MHz": 10.2, "highest_NQR_line_MHz": 5.11}, "Cl2": {"Vzz_1e21_V_per_m2": 14.7, "asymmetry": 0.04, "Vzz_axis": "at right angles to c (towards a neighbouring Mn)", "isotope": "35Cl", "quadrupole_coupling_size_MHz": 29.0, "highest_NQR_line_MHz": 14.5}}}, "ground_state": {"method": "r²SCAN+U+rVV10", "program": "dft", "energy_above_hull_meV_per_atom": 13, "magnetic_order": "ferromagnetic", "kind_of_order_is_decided_in_this_method": false}, "notes_on_the_results": {"notes": ["By Löwdin's projections, Cl1's p orbital along the axis of Vzz holds 1.85 electrons, and the two across it 1.89 each on average; Cl2's p orbital along the axis of Vzz holds 1.69 electrons, and the two across it 1.90 each on average. These counts move charge from anions to cations, so they compare only between sites with like neighbours, and to about 0.03 electron. In our tests such counts followed large changes of a gradient, but not always those of about 10%.", "The remaining notes are on the crystal's structure and ground state.", "The magnetic order is undecided, since the lowest states are too close to rank with confidence. The spins lie 7.4 Å or more apart and hardly couple, so they would be paramagnetic at all but the lowest temperatures.", "The gap depends on the order: in r²SCAN+U+rVV10 and on the same k-points, another state, with opposed spins and no net moment, has a gap that is 0.11 eV wider.", "The electrons with a U may settle in several states, and this is the lowest that a search found in this cell."]}, "run_times": {"this_property": ["r²SCAN+U+rVV10 single point with electric field gradients (10 atoms, 128 k-points, spin-polarised): 59 s on 4 vCPUs (Intel Xeon).", "r²SCAN+U+rVV10 single point (10 atoms, 128 k-points, spin-polarised): 74 s on 4 vCPUs (Intel Xeon).", "Together these used 8.9 vCPU-minutes."]}}